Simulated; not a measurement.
{"formula": "BaY2MgO5", "space_group": "Immm", "property": "Seebeck coefficient against doping and temperature", "of": {"carriers": "electrons"}, "method": {"name": "Boltzmann equation at a constant relaxation time, on HSE06's bands with spin–orbit coupling, as our own script fitted them to its levels and r²SCAN's", "program": "The DFT code and BoltzTraP2 26.3.1", "known_error": "In our only tests with gaps over 1 eV in r²SCAN, on three oxides and TiCoSb, whose gaps reach 2.2 eV, it fell short of all 14 measured coefficients, typically by a third."}, "notes": ["BoltzTraP2 interpolated the bands from 245 k-points that symmetry leaves distinct, and misses further points near the edges by about 2 meV.", "Each mass is that of one parabolic band with as many electrons and the same conductivity or Seebeck coefficient.", "The values without an axis are for grains of all orientations side by side.", "While one sign of carrier conducts, the coefficient depends on how the relaxation time changes with energy, and not on its length. The second set of values has scattering in proportion to the density of states, which in doped crystals missed measurements by more, nearly always falling short, and sometimes had the wrong sign.", "The highest power factor is sought among the dopings of 10¹⁷ to 10²¹ per cm³ that give the coefficient the carriers' own sign, and leave the Fermi level within 0.5 eV of the gap.", "Doping only moves the Fermi level in the static crystal's bands, which is crude at 10²¹ per cm³. Phonon drag and polarons are left out, and whether the crystal can be so doped or so heated isn't calculated.", "The remaining notes are on the crystal's structure and ground state.", "The gap in r²SCAN is typically 20 to 30% too narrow, by our tests."], "values": {"net_doping_per_cm3": [1e+18, 1e+19, 1e+20, 1e+21], "seebeck_coefficient_microvolt_per_K": {"300 K": [-457, -263, -99, -28], "600 K": [-548, -352, -168, -56], "900 K": [-605, -408, -218, -82]}, "seebeck_coefficient_with_scattering_by_density_of_states_microvolt_per_K": {"300 K": [-406, -215, -66, -6], "600 K": [-495, -299, -120, -17], "900 K": [-546, -348, -160, -31]}, "seebeck_coefficient_by_axis_microvolt_per_K": {"a": {"300 K": [-452, -258, -95, -17], "600 K": [-539, -342, -156, -39], "900 K": [-589, -391, -200, -65]}, "b": {"300 K": [-458, -263, -99, -29], "600 K": [-549, -353, -169, -58], "900 K": [-607, -410, -221, -85]}, "c": {"300 K": [-459, -265, -101, -30], "600 K": [-553, -356, -173, -60], "900 K": [-612, -415, -226, -87]}}, "conductivity_over_relaxation_time_1e18_per_ohm_m_s": {"300 K": [0.038, 0.38, 3.6, 28], "600 K": [0.036, 0.36, 3.5, 27], "900 K": [0.034, 0.34, 3.3, 27]}, "conductivity_over_relaxation_time_by_axis_1e18_per_ohm_m_s": {"a": {"300 K": [0.031, 0.31, 2.8, 15], "600 K": [0.028, 0.28, 2.6, 15], "900 K": [0.025, 0.25, 2.3, 14]}, "b": {"300 K": [0.029, 0.29, 2.8, 23], "600 K": [0.028, 0.28, 2.7, 22], "900 K": [0.027, 0.27, 2.6, 22]}, "c": {"300 K": [0.053, 0.53, 5.2, 46], "600 K": [0.052, 0.52, 5.1, 45], "900 K": [0.05, 0.5, 5.0, 44]}}, "fermi_level_above_the_conduction_band_bottom_eV": {"300 K": [-0.07, -0.01, 0.1, 0.4], "600 K": [-0.2, -0.08, 0.07, 0.39], "900 K": [-0.35, -0.17, 0.03, 0.38]}, "conductivity_mass_in_electron_masses": {"300 K": [0.74, 0.75, 0.77, 1.0], "600 K": [0.78, 0.78, 0.81, 1.0], "900 K": [0.83, 0.83, 0.86, 1.1]}, "seebeck_mass_in_electron_masses": {"300 K": [0.75, 0.75, 0.76, 0.92], "600 K": [0.77, 0.77, 0.78, 0.94], "900 K": [0.79, 0.8, 0.81, 0.96]}, "highest_power_factor_over_relaxation_time_1e10_W_per_m_K2_s": {"300 K": 3.7, "600 K": 10, "900 K": 19}, "doping_at_that_power_factor_per_cm3": {"300 K": 6e+19, "600 K": 2e+20, "900 K": 4e+20}, "seebeck_coefficient_at_that_power_factor_microvolt_per_K": {"300 K": -131, "600 K": -134, "900 K": -125}, "gap_of_these_bands_eV": 4.48}, "structure": {"cell": {"a": 3.769, "b": 5.78, "c": 11.361}, "sites": [["Ba", "2a", 0, 0, 0], ["Y", "4j", 0.5, 0, 0.2953], ["Mg", "2c", 0.5, 0.5, 0], ["O", "2d", 0.5, 0, 0.5], ["O", "8l", 0, 0.2398, 0.3514]], "relaxed_in": "r²SCAN", "starting_structure": "a calculated one, made by putting other elements into a structure from the Materials Project or the Crystallography Open Database and relaxing it with the learned potential PET-OMat"}, "ground_state": {"method": "r²SCAN", "program": "dft", "energy_above_hull_meV_per_atom": 21, "magnetic_order": "none"}, "notes_on_the_results": {"notes": ["The bands are r²SCAN's, corrected by a fit to HSE06's own levels at 55 k-points. Near the edges the fit misses a point that is left out of it by about 2 meV, on average.", "The bands have a gap of 4.48 eV, against a gap of 3.48 eV in r²SCAN with spin–orbit coupling.", "Within 0.3 eV of their bottom, the conduction bands have minima at the zone-boundary point k = (0, 0, 1) (one valley). Here k is in the reciprocal axes of the conventional cell. Valleys with a barrier of under 15 meV between them count as one."]}, "run_times": {"this_property": ["r²SCAN+SOC single point with band energies, 3 runs (9 atoms, 64 k-points): from 6 s (bands at 24 k-points) to 21 s (bands at 179 k-points) on 16 vCPUs (AMD EPYC), summing to 39 s.", "r²SCAN+SOC single point with band energies, 2 runs (9 atoms, 64 k-points): 13 s (bands at 13 k-points) and 14 s (bands at 15 k-points) on 4 vCPUs (AMD EPYC).", "Gaussian-process model of a hybrid's correction to the bands, 3 runs: 1 to 2 s each on 4 vCPUs (AMD EPYC), summing to 5 s.", "HSE06+SOC single point with band energies, 2 runs (9 atoms, 48 k-points, light settings): 32 s (bands at 18 k-points) and 64 s (bands at 22 k-points) on 16 vCPUs.", "BoltzTraP2, band interpolation and Boltzmann transport (9 atoms, 8 bands, 245 irreducible k-points): 7 s on 4 vCPUs (AMD EPYC).", "BoltzTraP2, band interpolation and search for valleys (9 atoms, 8 bands, 245 irreducible k-points): 4 s on 4 vCPUs (AMD EPYC).", "Together these used 39 vCPU-minutes."]}}